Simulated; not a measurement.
{"formula": "TeO3", "space_group": "P6_322", "property": "electronic permittivity and Born charges", "method": {"name": "HSE06 perturbation theory, with the ions held, on the structure from r²SCAN", "program": "dft", "known_error": "In our tests of HSE06 on 19 crystals without moments, the electronic permittivity was typically 2% from the measured one, and at worst 35% too low."}, "notes": ["The indices and the reflectance, at normal incidence, hold well below the gap and above the vibrations, and the polarisability is by Clausius and Mossotti's relation. A single permittivity is a mean over directions, and the single index and the reflectance follow from the mean electronic permittivity. The principal indices are listed lowest first, and the birefringence is their spread.", "Tensors have x along a and y in the plane of a and b, and a Born tensor is that of the atom at its site's listed position, with a row for each direction of the field.", "The structure's stability wasn't tested in HSE06.", "The values leave out spin–orbit coupling."], "caution": "Some of these results are doubtful; see the notes after them.", "values": {"electronic_permittivity": 4.52, "refractive_index": 2.13, "principal_refractive_indices": [2.109, 2.109, 2.159], "birefringence": 0.05, "reflectance_below_the_gap": 0.13, "electronic_polarisability_Å3_per_formula_unit": 5.65, "electronic_permittivity_tensor": [[4.45, 0, 0], [0, 4.45, 0], [0, 0, 4.66]], "born_charges_e": [{"site": "Te", "mean": 5.99, "tensor": [[5.76, 0, 0], [0, 5.76, 0], [0, 0, 6.45]]}, {"site": "O", "mean": -2.0, "tensor": [[-1.21, 0, 0], [0, -2.64, 1.05], [0, 1.1, -2.15]]}]}, "structure": {"cell": {"a": 4.77, "c": 4.45}, "sites": [["Te", "2c", "1/3", "2/3", 0.25], ["O", "6g", 0.3395, 0, 0]], "relaxed_in": "r²SCAN", "starting_structure": "a calculated one from the Open Quantum Materials Database"}, "ground_state": {"method": "r²SCAN", "program": "dft", "energy_above_hull_meV_per_atom": 76, "magnetic_order": "none"}, "notes_on_the_results": {"notes": ["Where the gap without exact exchange is narrow or closed, as it is here, HSE06's electronic permittivity can be far off.", "The remaining notes are on the crystal's structure and ground state.", "The crystal lies 76 meV per atom above another structure of this formula, a measured one (COD 7035629) in space group R-3c.", "At its size, the gap in r²SCAN is typically 20 to 40% too narrow, by our tests, and can be under half the real one."]}, "run_times": {"this_property": ["HSE06 single point (8 atoms, 5×5×5 k-mesh): 18 s on 16 vCPUs (Intel Xeon).", "HSE06 DFPT permittivity and Born charges with their ground state (8 atoms, 5×5×5 k-mesh, further k-points of its own for the field's response): 64 s on 16 vCPUs (Intel Xeon).", "Together these used 22 vCPU-minutes."]}}